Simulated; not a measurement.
{"material": "amorphous SiO₂/largely crystalline HfO₂ with an oxide layer of 50% La and 50% Lu, at 3.6×10¹⁴ cations/cm²", "family": "thinner and thicker dipole layers between amorphous silica and largely crystalline hafnia", "design": {"dopant": "Lu", "codopant": "La", "share": 50, "cations": 4}, "added_cations_1e14_per_cm2": {"La": 1.81, "Lu": 1.81}, "method": "Learned potentials made this structure. NEP89 quenched the two films, and PET-MAD relaxed them, and then, with every mass set to 25 u, melted the middle of the stack at 5000 K, held it at 3200 K for 4.5 ps, cooled it to 1400 K in 9 ps and then to 100 K, and relaxed it. r²SCAN at 500 eV (PAW, Γ point, dipole correction) then relaxed it for up to 12 steps, towards 0.12 eV/Å. Atoms tagged 0 stayed where the potentials put them, and those tagged 2 moved as one body. The undoped stacks' and crystalline oxides' values were calculated beforehand in the DFT code, with the same PAW files. A threshold shift is the vacuum step of a blank, which is the same stack with a layer of HfO₂, less this stack's. The blank's layer has as many cations as this one. What HSE06 adds to the blank is taken from a blank with eight. No cell was tested for whether bonds still join the silica to the hafnia.", "check_against_measurements": "At this dose the method failed its check. With La, Al and Y, mean shifts from the blank were 0.165 V off, where predicting no shift gives 0.166, though the three came out in the measured order. From the stack with no layer, which wasn't the check's zero, they were 0.05 V off. The measured values were interpolated or scaled from other doses, and the other elements and quantities are unchecked at this one. Measured with La alone, in other stacks: −55 mV for each 10¹⁴/cm² (Suarez-Segovia et al., IEEE Electron Device Letters), and −0.35 V from a cap of unknown dose (Sato et al., VLSI Symposium 2008). No measured shift was compared for Lu.", "limits": "There is no silicon channel, gate metal or fixed charge, and the layer was put at the interface by hand. The potentials have no explicit long-range electrostatics. PET-MAD's energies favour large dipoles more than r²SCAN's do, so it probably exaggerates differences between layers. The slab's free faces can set its gap. The melt's height is fixed by an assumed volume for each oxide, which the added thickness mostly repeats.", "note": "This is one small glass. Its step scatters from glass to glass by 0.6 to 1.2 V, depending on the layer, so only the mean of many is a prediction. A state's shares are as the DFT code divides it among the atoms, and another division would give other shares.", "zero_of_the_shifts": "The blank only adds HfO₂ to HfO₂, which should shift nothing, yet its vacuum step lies 0.21 ± 0.05 V from that of the stack with no layer, for an unknown cause. So the zero of these shifts is unsure by about that much, and those from the blank were mostly more negative than the measured ones.", "threshold_shift_of_all_cells_V": {"mean": -0.319, "standard_error": 0.07, "cells": 128, "mean_from_the_stack_with_no_layer": -0.106}, "r2SCAN": {"vacuum_step_hafnia_less_silica_eV": -1.967, "slab_gap_eV": 3.755, "highest_filled_state_shares": {"Si": 0.02, "O": 0.96, "Hf": 0.01, "Lu": 0.01, "La": 0.0}, "lowest_empty_state_shares": {"Si": 0.0, "O": 0.44, "Hf": 0.54, "Lu": 0.0, "La": 0.02}, "threshold_shift_V": -0.197, "largest_force_left_eV_per_angstrom": 0.109, "dopants": {"La": {"effective_coordination_number": 6.54, "oxygen_bond_angstrom": 2.525, "share_of_its_oxygens_on_Si": 0.4, "share_of_its_oxygens_on_Hf": 0.73}, "Lu": {"effective_coordination_number": 4.55, "oxygen_bond_angstrom": 2.175, "share_of_its_oxygens_on_Si": 0.4, "share_of_its_oxygens_on_Hf": 0.9}}, "Si_O_Si_bridges": 43, "oxygens_on_one_Si": 12, "O_O_bonds": 0}, "structure_from_the_learned_potentials": {"cell_angstrom": [10.5, 10.5, 28.0], "elements": "Si Si O O Si O Si O O O O O Si O O O Si O O O O Si O O Si O O O O O Si O O O O O O Si O O Si O O O Si O O O O O O Si O Si O O O Si O Si Si O Si Si Si Si Si O Si O Si O O O O Hf O Hf O O Hf O O Hf Hf Hf O Hf Hf O Hf O O O O O O O O Hf Hf O O O Hf Hf O Hf O O O O O Hf O O Hf Hf O O O Hf O O O O O Hf O O O Hf Hf O O O O Hf Hf Hf O O O O Lu O O Lu La O O La O O", "tags": "1110110010101001010011110011100110001110111001110010000001111010000001102221222211111211211112222121222122122211211222111121112111222122112121211111111111", "positions_angstrom": [[10.411, 7.84, 11.506], [10.014, 4.598, 11.492], [9.679, 7.786, 10.014], [8.092, 8.083, 7.893], [0.182, 2.649, 9.255], [9.296, 8.042, 12.752], [3.524, 4.917, 7.919], [3.116, 3.634, 6.974], [3.003, 9.193, 10.628], [4.098, 6.416, 5.427], [4.045, 3.73, 11.647], [0.769, 2.7, 5.998], [3.053, 7.964, 11.669], [2.774, 8.664, 6.397], [2.64, 6.227, 7.56], [7.528, 1.258, 9.887], [5.498, 5.743, 6.059], [0.255, 3.974, 10.191], [1.29, 6.825, 5.471], [4.812, 10.078, 5.991], [5.321, 10.372, 10.484], [4.592, 5.294, 11.735], [10.402, 6.104, 11.629], [3.226, 1.464, 10.438], [6.309, 0.128, 6.185], [5.06, 5.32, 7.566], [6.773, 8.022, 13.521], [3.714, 6.571, 11.142], [3.385, 4.234, 9.376], [6.863, 2.955, 7.628], [2.055, 2.389, 6.954], [5.277, 2.394, 9.397], [3.782, 8.587, 12.981], [10.346, 6.828, 7.812], [1.585, 2.335, 8.512], [8.13, 5.674, 8.906], [3.566, 9.476, 15.637], [6.724, 0.445, 11.095], [6.501, 1.587, 12.214], [6.619, 6.899, 6.003], [0.041, 0.62, 11.755], [0.016, 1.424, 10.303], [7.461, 7.008, 11.172], [3.594, 10.123, 8.426], [2.75, 7.057, 6.166], [8.342, 4.404, 11.218], [5.891, 5.128, 10.718], [7.506, 9.619, 11.559], [6.418, 1.572, 5.426], [9.166, 7.465, 5.571], [9.215, 1.123, 12.524], [3.431, 10.082, 6.82], [10.021, 4.987, 6.061], [7.791, 7.989, 6.286], [2.642, 0.963, 6.456], [6.151, 4.342, 5.452], [6.517, 0.387, 7.77], [4.749, 0.136, 16.334], [1.515, 7.734, 12.183], [3.782, 10.464, 10.0], [3.973, 2.926, 10.207], [9.66, 3.036, 7.981], [7.422, 5.564, 10.458], [9.029, 7.041, 8.732], [10.364, 6.546, 6.201], [6.956, 3.012, 5.995], [6.589, 1.735, 8.656], [8.534, 3.008, 5.599], [9.867, 3.431, 6.406], [10.107, 3.676, 12.834], [7.754, 8.185, 12.264], [7.341, 9.453, 5.733], [5.909, 7.308, 22.568], [8.301, 9.057, 20.561], [3.101, 0.307, 22.515], [5.09, 8.261, 14.456], [5.58, 2.058, 20.757], [9.718, 0.304, 21.046], [5.908, 0.308, 22.568], [3.052, 9.059, 20.558], [8.462, 5.47, 18.352], [7.999, 1.99, 14.786], [2.466, 3.982, 14.721], [6.559, 1.905, 18.709], [10.251, 2.164, 17.88], [7.053, 9.057, 22.145], [0.196, 2.052, 16.027], [7.33, 3.67, 15.813], [4.467, 7.308, 21.041], [6.902, 4.098, 18.35], [10.225, 8.952, 17.794], [0.182, 9.557, 11.442], [5.04, 9.417, 17.509], [5.58, 5.557, 20.756], [3.051, 2.059, 20.559], [0.659, 0.304, 22.571], [3.051, 5.561, 20.559], [5.41, 4.408, 16.155], [8.349, 3.808, 22.52], [3.495, 7.895, 17.088], [1.805, 5.555, 22.146], [5.908, 3.809, 22.57], [0.33, 9.056, 20.758], [8.15, 9.068, 17.41], [7.054, 5.557, 22.146], [1.804, 2.055, 22.146], [8.258, 2.024, 17.431], [7.054, 2.056, 22.146], [0.659, 3.806, 22.574], [3.1, 3.807, 22.514], [2.813, 7.139, 15.151], [4.532, 7.278, 18.874], [8.301, 2.059, 20.562], [3.774, 5.315, 15.095], [3.325, 5.679, 17.25], [3.101, 7.308, 22.517], [9.717, 7.305, 21.046], [4.468, 3.808, 21.042], [7.083, 0.161, 19.187], [1.604, 7.978, 17.772], [8.707, 4.944, 16.474], [5.321, 5.474, 17.947], [0.329, 5.555, 20.759], [1.216, 0.907, 12.941], [9.794, 3.987, 18.928], [6.929, 6.768, 18.373], [0.328, 2.056, 20.761], [3.326, 2.179, 18.295], [5.993, 1.293, 16.822], [10.37, 9.445, 15.925], [0.661, 7.305, 22.571], [1.806, 9.054, 22.145], [9.717, 3.805, 21.047], [9.799, 7.059, 18.797], [8.35, 7.308, 22.521], [8.35, 0.306, 22.519], [4.462, 3.725, 18.87], [6.58, 8.815, 18.663], [4.468, 0.309, 21.043], [8.003, 2.697, 12.897], [5.579, 9.058, 20.755], [10.276, 0.28, 18.702], [8.301, 5.56, 20.561], [7.293, 4.239, 13.978], [0.958, 2.667, 14.187], [3.536, 1.267, 16.547], [5.86, 10.07, 15.144], [7.842, 0.288, 15.991], [1.492, 9.182, 14.255], [1.58, 3.101, 18.252], [4.56, 0.828, 19.022], [1.44, 5.523, 18.54], [4.712, 5.681, 13.318], [5.205, 7.039, 16.085]]}, "structure_after_r2SCAN": {"cell_angstrom": [10.5, 10.5, 28.0], "elements": "Si Si O O Si O Si O O O O O Si O O O Si O O O O Si O O Si O O O O O Si O O O O O O Si O O Si O O O Si O O O O O O Si O Si O O O Si O Si Si O Si Si Si Si Si O Si O Si O O O O Hf O Hf O O Hf O O Hf Hf Hf O Hf Hf O Hf O O O O O O O O Hf Hf O O O Hf Hf O Hf O O O O O Hf O O Hf Hf O O O Hf O O O O O Hf O O O Hf Hf O O O O Hf Hf Hf O O O O Lu O O Lu La O O La O O", "tags": "1110110010101001010011110011100110001110111001110010000001111010000001102221222211111211211112222121222122122211211222111121112111222122112121211111111111", "positions_angstrom": [[10.345, 7.737, 11.468], [9.876, 4.502, 11.452], [9.64, 7.832, 9.993], [8.092, 8.083, 7.893], [0.16, 2.562, 9.228], [9.261, 7.92, 12.746], [3.524, 4.917, 7.919], [3.116, 3.634, 6.974], [2.837, 9.194, 10.539], [4.098, 6.416, 5.427], [4.036, 3.73, 11.627], [0.769, 2.7, 5.998], [2.958, 7.906, 11.495], [2.774, 8.664, 6.397], [2.64, 6.227, 7.56], [7.477, 1.208, 9.914], [5.498, 5.743, 6.059], [0.218, 3.803, 10.267], [1.29, 6.825, 5.471], [4.812, 10.078, 5.991], [5.259, 10.24, 10.458], [4.525, 5.313, 11.601], [10.235, 6.016, 11.503], [3.219, 1.447, 10.439], [6.309, 0.128, 6.185], [5.06, 5.32, 7.566], [6.752, 7.934, 13.518], [3.652, 6.55, 10.926], [3.373, 4.216, 9.368], [6.863, 2.955, 7.628], [2.055, 2.389, 6.954], [5.27, 2.377, 9.396], [3.703, 8.523, 12.786], [10.346, 6.828, 7.812], [1.585, 2.335, 8.512], [8.13, 5.674, 8.906], [3.383, 9.366, 15.374], [6.651, 0.323, 11.064], [6.35, 1.422, 12.202], [6.619, 6.899, 6.003], [-0.03, 0.56, 11.66], [-0.023, 1.238, 10.153], [7.43, 6.922, 11.172], [3.594, 10.123, 8.426], [2.75, 7.057, 6.166], [8.224, 4.29, 11.109], [5.818, 5.134, 10.593], [7.47, 9.517, 11.535], [6.418, 1.572, 5.426], [9.166, 7.465, 5.571], [9.134, 1.098, 12.371], [3.431, 10.082, 6.82], [10.021, 4.987, 6.061], [7.791, 7.989, 6.286], [2.642, 0.963, 6.456], [6.151, 4.342, 5.452], [6.517, 0.387, 7.77], [4.554, 0.038, 16.039], [1.452, 7.555, 12.027], [3.725, 10.436, 9.991], [3.96, 2.905, 10.196], [9.66, 3.036, 7.981], [7.364, 5.52, 10.394], [9.029, 7.041, 8.732], [10.364, 6.546, 6.201], [6.956, 3.012, 5.995], [6.589, 1.735, 8.656], [8.534, 3.008, 5.599], [9.867, 3.431, 6.406], [9.89, 3.66, 12.833], [7.718, 8.091, 12.259], [7.341, 9.453, 5.733], [5.642, 7.156, 22.274], [8.035, 8.905, 20.267], [2.835, 0.156, 22.222], [4.956, 8.106, 14.252], [5.313, 1.906, 20.463], [9.452, 0.152, 20.752], [5.642, 0.156, 22.274], [2.785, 8.907, 20.265], [8.215, 5.339, 18.051], [7.894, 1.923, 14.616], [2.23, 3.938, 14.52], [6.326, 1.764, 18.441], [10.018, 2.007, 17.701], [6.786, 8.905, 21.852], [0.029, 1.853, 15.884], [7.057, 3.52, 15.618], [4.2, 7.156, 20.748], [6.667, 3.964, 18.024], [9.96, 8.822, 17.507], [0.154, 9.467, 11.562], [4.819, 9.323, 17.23], [5.313, 5.405, 20.462], [2.784, 1.907, 20.265], [0.393, 0.153, 22.278], [2.784, 5.409, 20.265], [5.134, 4.3, 15.916], [8.083, 3.657, 22.226], [3.251, 7.816, 16.829], [1.538, 5.403, 21.852], [5.642, 3.657, 22.276], [0.063, 8.904, 20.464], [7.89, 8.954, 17.176], [6.787, 5.405, 21.853], [1.538, 1.904, 21.852], [8.048, 1.838, 17.23], [6.787, 1.905, 21.853], [0.392, 3.654, 22.28], [2.833, 3.656, 22.221], [2.608, 7.06, 14.913], [4.293, 7.182, 18.606], [8.034, 1.907, 20.268], [3.559, 5.246, 14.874], [3.074, 5.586, 16.998], [2.834, 7.156, 22.224], [9.45, 7.154, 20.753], [4.201, 3.657, 20.748], [6.78, 0.016, 18.967], [1.335, 7.901, 17.432], [8.465, 4.797, 16.189], [5.072, 5.365, 17.691], [0.062, 5.404, 20.466], [1.148, 0.89, 12.811], [9.53, 3.852, 18.648], [6.694, 6.633, 18.126], [0.062, 1.904, 20.468], [3.088, 2.055, 17.984], [5.79, 1.201, 16.542], [10.045, 9.401, 15.655], [0.394, 7.154, 22.277], [1.539, 8.902, 21.852], [9.45, 3.653, 20.753], [9.563, 6.914, 18.497], [8.083, 7.156, 22.227], [8.084, 0.154, 22.225], [4.234, 3.571, 18.586], [6.313, 8.678, 18.399], [4.202, 0.157, 20.75], [7.826, 2.627, 12.746], [5.313, 8.907, 20.462], [10.04, 0.112, 18.474], [8.034, 5.408, 20.268], [6.956, 4.09, 13.777], [0.753, 2.574, 14.073], [3.339, 1.174, 16.222], [5.683, 9.967, 14.886], [7.682, 0.129, 15.691], [1.285, 9.117, 14.037], [1.346, 2.986, 18.04], [4.262, 0.681, 18.732], [1.178, 5.382, 18.24], [4.603, 5.795, 13.169], [4.98, 6.914, 15.903]]}, "run_times": ["melt and quench of 2 cells with the learned potential PET-MAD, 64 runs (154 atoms): 2,233 to 4,545 s each on 4 vCPUs (AMD EPYC, Intel Xeon).", "r²SCAN relaxation, 128 runs (154 atoms): 103 to 852 s each on 16 vCPUs (AMD EPYC, Intel Xeon).", "HSE06 single point, 4 runs (154 atoms): 422 to 694 s each on 16 vCPUs (AMD EPYC)."]}